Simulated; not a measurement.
{"formula": "La7Ir2Sn2", "space_group": "Imm2", "property": "magnetic ground state among collinear orders", "method": {"name": "r²SCAN", "program": "dft", "known_error": "On metals with no moment on V to Ni or in an f shell in our tests, it told rightly whether a magnet has a net moment or is an antiferromagnet in 4 of 7, gave moments to 7 of 18 that have no magnetic order, and made weak magnets' moments several times too large. Its competing phases and elements may have used any of our builds. Put on one zero, their energies agreed within 0.13 meV per atom in nine of ten, but about one magnetic run in fifty ended in another state."}, "notes": ["The moments are spins alone, and a site's is that within a sphere whose radius is about 0.4 of its atom's shortest bond.", "A label such as La1 counts that element's sites, in the structure's order.", "The values with spin–orbit coupling rest on a further run, with no atom moved and the spins started along c. All the others leave it out.", "The polarisation is averaged over about 0.1 eV."], "caution": "Some of these results are doubtful; see the notes after them.", "structure": {"cell": {"a": 4.521, "b": 15.117, "c": 10.04}, "sites": [["La", "2a", 0, 0, 0], ["La", "4d", 0, 0.1013, 0.4101], ["La", "4d", 0, 0.33, 0.6504], ["La", "4d", 0, 0.3775, 0.2222], ["Ir", "2a", 0, 0, 0.6719], ["Ir", "2b", 0, 0.5, 0.7253], ["Sn", "4d", 0, 0.2286, 0.9377]], "relaxed_in": "r²SCAN", "starting_structure": "a calculated one from the Alexandria database"}, "values": {"magnetic_order": "ferromagnetic", "kind_of_order_is_decided_in_this_method": true, "net_moment_μB_per_formula_unit": 2.19, "magnetisation_T": 0.074, "site_moments_μB": {"La1": 0.15, "La2": 0.06, "La3": 0.09, "La4": 0.11}, "spin_polarisation_at_fermi_level_percent": 34, "with_spin_orbit": {"net_spin_moment_μB_per_formula_unit": 1.96}, "without_it_on_the_same_k_points": {"net_spin_moment_μB_per_formula_unit": 2.13}, "list_of_orders": [{"order": "parallel spins", "energy_meV_per_magnetic_atom": 0}, {"order": "no moments", "energy_meV_per_magnetic_atom": 15.0}]}, "ground_state": {"method": "r²SCAN", "program": "dft", "energy_above_hull_meV_per_atom": 96}, "notes_on_the_results": {"notes": ["By their coarse meshes of k-points, the list's energies can be several meV off.", "DFT often gives a metal weak moments that the real one lacks, so this one's may not be real.", "This is the lowest state found from five collinear starts. The list's distances and energies, per magnetic atom, are from rougher runs with fewer k-points, on the structure relaxed from parallel spins. With the two compared states relaxed and with the full k-points, the best other state lies 8.7 meV per magnetic atom higher. Most of the moment lies outside the spheres of the atoms that count as magnetic, so these energies aren't couplings between those atoms' spins. The atoms that count as magnetic here are 5/7 of the La."]}}